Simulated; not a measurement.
{"material": "Al0.83Sc0.17N with O on 12.5% of the anion sites and compensating vacancies on 4.17% of the cation sites, stress-free", "series": ["Wurtzites with 6 O on anion sites and 2 cation vacancies, in a cell of 48 formula units, stress-free: the host changes", "Al0.83Sc0.17N with 3n O on anion sites and n cation vacancies, in a cell of 48 formula units, stress-free: the number n changes"], "method": "Plane-wave PAW DFT in our DFT code, with static nuclei, in a neutral periodic cell of 48 formula units, Al38Sc8N42O6. Structures were searched with the learned potential PET-MAD, which also proposed the steps, and relaxed on r²SCAN+rVV10's forces at the k-point (¼, ¼, ¼). Values in r²SCAN, PBEsol and LDA are each relaxed again in that functional, on its own lattice, and HSE06's are single points on the r²SCAN+rVV10 structures. Energies, gaps and charges are taken on four k-points that include Γ, after a search for lower electronic states, which also tries spin in the main method, and in the others if the gap is narrow. A gap is between the last filled and the first empty level there, a defect's included. The smooth cutoff is centred at 570 eV, or 510 eV in HSE06. The cell's size and c/a are free, and it keeps its hexagonal shape. The cations are in one fixed quasi-random arrangement. Coordinations are Hoppe's effective ones, with their weighted bond lengths. The dopants' and vacancies' sites aren't searched again in the reversed state, so it can differ in energy.", "known_errors": ["The checks against measurements give mean differences, for r²SCAN+rVV10 unless another method is named. Our marks were set beforehand. A value's is in brackets, and changes between compositions or stresses have to be within 50% of their size, with 80% going the right way.", "The polarisation, against the remanent one of AlScN, AlBN, AlYN, AlGdN, GaScN and ZnMgO films: 7% off on 15 values (mark 10%); the changes are 37% off; 6 of 6 go the right way. This met our marks.", "The steepest slope of a uniform reversal's energy against its polarisation, in stress-free cells, against alloy films' coercive fields: 4.0 times as large on 9 values (mark 50%). This missed our marks. In clamped AlScN it's 6 times. Films switch by nuclei and moving walls.", "That slope's relative changes, against those of coercive fields: the changes are 39% off; 12 of 14 go the right way. This met our marks.", "Barriers have no measured values. Other dopants weren't checked, nor the effects of vacancies.", "VASP's r²SCAN+rVV10 differs by 1% on 6 barriers (of 228 meV per formula unit on average).", "In undoped crystals, on 24 barriers (of 409 meV per formula unit on average), the differences from the RPA are 3% for r²SCAN+rVV10, 4% for r²SCAN, 8% for PBEsol, 4% for LDA and 2% for HSE06.", "The free path is searched twice, the second time harder, and the lower sound one is kept. ", "Our DFT code warns that the Berry phases' mesh is coarse, but 2×2×4 k-points changed 7 polarisations by 0.2% at most.", "Another quasi-random arrangement of the dopants changed 12 uniform barriers by 4% on average, and 19 meV per formula unit at most."], "starting_state": {"r²SCAN+rVV10": {"a_A": 3.185, "c_A": 4.966, "c_over_a": 1.559, "mean_u": 0.3907, "least_and_most_buckling_of_a_column_A": [0.29, 0.65], "volume_per_cation_site_A3": 21.82, "by_element": {"Al": {"coordination": 4.0, "bond_A": 1.884, "bader_charge_e": 2.5}, "Sc": {"coordination": 4.0, "bond_A": 2.061, "bader_charge_e": 1.91}, "N": {"coordination": 3.8, "bond_A": 1.91, "bader_charge_e": -2.39}, "O": {"coordination": 2.8, "bond_A": 1.835, "bader_charge_e": -1.68}}}, "gap_eV": {"r²SCAN+rVV10": 3.49, "HSE06": 4.43}}, "uniform_reversal": {"by the layered hexagonal structure": {"motion": "Each buckled layer flattens, and buckles the other way.", "no_band_to_a_reversed_state": "In r²SCAN+rVV10 the reversed state had 1 of its 24 columns turn back. It ended with a mean buckling of 0.49 Å the reversed way, 1 column flat, and its atoms 0.13 Å rms sideways from their sites."}}, "run_times": ["one route's r²SCAN+rVV10 relaxations and elastic bands in our DFT code, with starts and steps from PET-MAD (94 atoms): 323 s on 8 vCPUs (AMD EPYC).", "r²SCAN+rVV10 single points in our DFT code, with a search for lower electronic states and Bader charges (94 atoms): 307 s on 16 vCPUs (AMD EPYC).", "the phases, bands and saddle relaxed again in r²SCAN, in our DFT code, with steps from PET-MAD (94 atoms): 134 s on 8 vCPUs (AMD EPYC).", "r²SCAN single points in our DFT code, with a search for lower electronic states (94 atoms): 82 s on 16 vCPUs (AMD EPYC).", "the phases, bands and saddle relaxed again in PBEsol, in our DFT code, with steps from PET-MAD (94 atoms): 115 s on 8 vCPUs (AMD EPYC).", "PBEsol single points in our DFT code, with a search for lower electronic states (94 atoms): 29 s on 16 vCPUs (AMD EPYC).", "the phases, bands and saddle relaxed again in LDA, in our DFT code, with steps from PET-MAD (94 atoms): 113 s on 8 vCPUs (AMD EPYC).", "LDA single points in our DFT code, with a search for lower electronic states (94 atoms): 27 s on 16 vCPUs (AMD EPYC).", "HSE06 single points in our DFT code, with a search for lower electronic states (94 atoms): 23 s on one H200."]}